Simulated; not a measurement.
{"formula": "Fe4O5", "space_group": "Cmcm", "property": "phonon spectrum", "method": {"name": "harmonic phonons by finite displacements in r²SCAN+U", "program": "The DFT code for the forces and phonopy 4.13 for the interpolation, with our own scripts for the force constants and sums", "known_error": "In our tests of r²SCAN on magnetic insulators, mostly with a U, the highest optical frequency at Γ, without any longitudinal shift, was typically 1% from the measured one and at worst 35% (17 crystals), and the entropy, which lacks the spins' part, up to 22% too low (4)."}, "notes": ["The force constants are from frozen waves at 12 distinct wavevectors, on a superlattice that is at least 10 Å across. One 10.5 Å across wasn't run, since it might have passed our limits on one calculation's memory, time or number of runs.", "Its magnetic state has less symmetry than its space group, as has any distortion that comes with it, which can split modes, and where it makes two kinds of one named point, the softer is listed.", "The LO–TO splitting is from Born charges and ε∞ found by perturbation theory with PBEsol+U, on the crystal as relaxed in PBEsol+U, with a U of 3.5 eV on Fe, so the longitudinal modes and the highest frequency are less sure than the rest.", "The optical frequencies at Γ are without the shift of the longitudinal modes.", "The sums over the modes are given whether or not the crystal survives to each temperature, and leave out anharmonicity, thermal expansion and the spins' part.", "An instability between the calculated wavevectors could be missed, as could a weak one to a uniform strain.", "The Debye temperature is that of a Debye spectrum with the same mean frequency, and can lie far from the usual one, which rests on the sound waves.", "The dispersion's lines are in the reciprocal axes of the conventional cell, and run from Γ up to the wave that doubles the primitive cell. A point with * is interpolated, which is least sure for the lowest branches, and can make a real mode imaginary. At ζ = 0 the longitudinal modes have their shift for that direction. The moments make some equivalent directions unlike. Each line is only one of those, and its indices don't say which.", "Wavevectors q are in the reciprocal axes of the conventional cell. After ≡ comes the shortest equivalent one.", "The remaining notes are on the crystal's structure and ground state.", "In our tests on oxides, the gap in r²SCAN with a U missed measured ones by 0.5 eV on average, and was about as often too wide as too narrow.", "r²SCAN+U can choose the wrong magnetic order, or give one to a crystal that really has none."], "caution": "The crystal's structure or ground state is in some doubt; see the notes after the results.", "values": {"has_imaginary_modes": false, "highest_frequency_cm-1": 617, "optical_frequencies_at_gamma_cm-1": [45, 84, 91, 102, 118, 137, 149, 150, 158, 169, 170, 176, 183, 197, 215, 224, 226, 237, 245, 250, 264, 275, 285, 289, 291, 291, 297, 302, 316, 323, 340, 374, 378, 384, 400, 402, 405, 410, 430, 431, 464, 480, 482, 492, 533, 534, 546, 547, 579, 597, 606], "highest_longitudinal_frequency_at_gamma_cm-1": 617, "frequencies_at_zone_boundary_cm-1": {"q = (0, 0, 1/2)": [29, 29, 46, 46, 93, 93, 105, 105, 135, 135, 146, 146, 169, 169, 176, 176, 218, 218, 239, 239, 246, 246, 261, 261, 269, 269, 289, 289, 298, 298, 311, 311, 343, 343, 386, 386, 393, 393, 402, 402, 430, 430, 474, 474, 487, 487, 531, 531, 544, 544, 570, 570, 603, 603], "q = (1, 0, 0) ≡ (0, 1, 0)": [89, 105, 107, 119, 119, 120, 126, 130, 132, 132, 133, 143, 148, 150, 151, 158, 212, 218, 237, 238, 238, 246, 261, 263, 270, 270, 277, 286, 289, 289, 308, 309, 333, 360, 375, 376, 394, 396, 410, 437, 438, 439, 443, 461, 476, 482, 488, 532, 537, 565, 571, 578, 603, 615], "q = (1, 0, 1/2) ≡ (0, 1, 1/2)": [106, 106, 114, 114, 119, 119, 126, 126, 131, 131, 137, 137, 149, 149, 153, 153, 220, 220, 237, 237, 238, 238, 257, 257, 274, 274, 289, 289, 299, 299, 302, 302, 337, 337, 376, 376, 394, 394, 423, 423, 439, 439, 453, 453, 478, 478, 507, 507, 552, 552, 583, 583, 605, 605], "q = (1/2, 1/2, 0)": [140, 146, 147, 153, 156, 163, 164, 164, 171, 171, 179, 184, 185, 196, 199, 204, 247, 250, 254, 257, 284, 285, 290, 291, 328, 334, 337, 342, 342, 351, 351, 357, 358, 384, 392, 398, 403, 406, 431, 456, 464, 465, 472, 481, 492, 499, 499, 505, 511, 513, 546, 554, 575, 594], "q = (1/2, 1/2, 1/2)": [145, 145, 153, 153, 158, 158, 167, 167, 167, 167, 179, 179, 187, 187, 207, 207, 249, 249, 254, 254, 274, 274, 302, 302, 327, 327, 329, 329, 349, 349, 357, 357, 377, 377, 393, 393, 424, 424, 440, 440, 462, 462, 468, 468, 492, 492, 498, 498, 527, 527, 537, 537, 591, 591]}, "dispersion_cm-1": {"(ζ, 0, 0)": {"ζ = 0": [0, 0, 0, 45, 83, 91, 102, 123, 137, 149, 150, 158, 169, 170, 176, 183, 197, 215, 224, 226, 237, 245, 252, 264, 275, 285, 289, 291, 297, 302, 316, 323, 340, 368, 374, 378, 384, 400, 405, 410, 430, 431, 464, 480, 481, 491, 533, 534, 540, 546, 547, 579, 598, 606], "ζ = 1/2*": [140, 145, 152, 155, 158, 158, 164, 164, 172, 174, 176, 178, 188, 194, 196, 217, 236, 236, 257, 270, 277, 281, 296, 297, 325, 333, 335, 340, 346, 348, 353, 355, 369, 382, 388, 392, 415, 418, 434, 449, 457, 471, 473, 482, 487, 493, 495, 502, 510, 523, 541, 552, 579, 597], "ζ = 1": [89, 105, 107, 119, 119, 120, 126, 130, 132, 132, 133, 143, 148, 150, 151, 158, 212, 218, 237, 238, 238, 246, 261, 263, 270, 270, 277, 286, 289, 289, 308, 309, 333, 360, 375, 376, 394, 396, 410, 437, 438, 439, 443, 461, 476, 482, 488, 532, 537, 565, 571, 578, 603, 615]}, "(0, ζ, 0)": {"ζ = 0": [0, 0, 0, 45, 83, 91, 102, 118, 137, 150, 153, 158, 169, 170, 176, 187, 197, 215, 224, 226, 237, 245, 250, 264, 275, 285, 289, 291, 291, 297, 302, 323, 327, 354, 374, 378, 400, 401, 405, 410, 430, 431, 464, 476, 480, 481, 494, 534, 546, 547, 555, 579, 606, 616], "ζ = 1/2*": [57, 57, 78, 98, 102, 105, 120, 122, 139, 143, 145, 155, 158, 162, 165, 177, 195, 203, 209, 241, 243, 244, 265, 266, 278, 280, 287, 287, 288, 291, 305, 312, 328, 369, 375, 381, 397, 398, 408, 412, 434, 436, 461, 465, 477, 482, 488, 534, 536, 557, 566, 579, 605, 614], "ζ = 1": [89, 105, 107, 119, 119, 120, 126, 130, 132, 132, 133, 143, 148, 150, 151, 158, 212, 218, 237, 238, 238, 246, 261, 263, 270, 270, 277, 286, 289, 289, 308, 309, 333, 360, 375, 376, 394, 396, 410, 437, 438, 439, 443, 461, 476, 482, 488, 532, 537, 565, 571, 578, 603, 615]}, "(0, 0, ζ)": {"ζ = 0": [0, 0, 0, 46, 84, 91, 102, 118, 137, 149, 150, 161, 169, 170, 176, 183, 197, 215, 226, 237, 245, 250, 254, 264, 275, 285, 291, 291, 291, 297, 302, 316, 340, 344, 378, 384, 392, 401, 402, 410, 430, 431, 463, 480, 481, 492, 517, 533, 543, 546, 547, 579, 597, 606], "ζ = 1/4*": [15, 23, 41, 48, 68, 96, 114, 116, 132, 141, 149, 154, 165, 169, 170, 190, 207, 219, 224, 244, 245, 251, 252, 265, 271, 279, 287, 290, 297, 298, 304, 315, 341, 343, 380, 386, 390, 400, 402, 404, 430, 431, 468, 479, 481, 491, 524, 533, 544, 545, 553, 578, 599, 605], "ζ = 1/2": [29, 29, 46, 46, 93, 93, 105, 105, 135, 135, 146, 146, 169, 169, 176, 176, 218, 218, 239, 239, 246, 246, 261, 261, 269, 269, 289, 289, 298, 298, 311, 311, 343, 343, 386, 386, 393, 393, 402, 402, 430, 430, 474, 474, 487, 487, 531, 531, 544, 544, 570, 570, 603, 603]}}, "density_of_states": {"bin_width_cm-1": 40, "percent_of_modes": [0, 1, 3, 12, 11, 7, 10, 9, 7, 9, 7, 7, 6, 7, 4, 1]}, "mean_frequency_cm-1": 322, "mean_frequency_by_element_cm-1": {"Fe": 216, "O": 407}, "debye_temperature_of_the_mean_frequency_K": 618, "widest_gap_cm-1": 0, "zero_point_energy_meV_per_atom": 59.9, "vibrational_free_energy_meV_per_atom": {"50 K": 60, "100 K": 59, "200 K": 50, "298 K": 34, "600 K": -54, "1000 K": -226}, "vibrational_entropy_J_per_K_mol_atoms": {"50 K": 0.7, "100 K": 4.0, "200 K": 12.3, "298 K": 19.6, "600 K": 35.0, "1000 K": 47.3}, "isochoric_heat_capacity_J_per_K_mol_atoms": {"50 K": 2.2, "100 K": 7.8, "200 K": 16.2, "298 K": 20.1, "600 K": 23.5, "1000 K": 24.4}, "isochoric_specific_heat_at_298_K_J_per_g_K": 0.596, "mean_on_site_force_constant_N_per_m": {"Fe": 182, "O": 169}, "rms_displacement_along_one_axis_at_298_K_Å": {"Fe": 0.072, "O": 0.076}, "rms_displacement_along_one_axis_at_0_K_Å": {"Fe": 0.041, "O": 0.055}, "rms_displacement_by_axis_at_298_K_Å": {"Fe": {"a": 0.069, "b": 0.072, "c": 0.074}, "O": {"a": 0.076, "b": 0.075, "c": 0.077}}}, "structure": {"cell": {"a": 2.885, "b": 9.946, "c": 12.593}, "sites": [["Fe", "4a", 0, 0, 0], ["Fe", "4c", 0, 0.4944, 0.25], ["Fe", "8f", 0, 0.2625, 0.6156], ["O", "4c", 0, 0.8458, 0.25], ["O", "8f", 0, 0.0793, 0.1484], ["O", "8f", 0, 0.3654, 0.0358]], "relaxed_in": "r²SCAN+U (U = 2.5 eV on Fe)", "starting_structure": "a measured one from the Crystallography Open Database"}, "ground_state": {"method": "r²SCAN+U", "program": "dft", "energy_above_hull_meV_per_atom": 68, "magnetic_order": "antiferromagnetic", "kind_of_order_is_decided_in_this_method": false}, "notes_on_the_results": {"notes": ["The zone's boundary is listed only where a wave doubles the cell. The softest mode there has 74% of its kinetic energy on Fe and 26% on O, and moves the atoms mostly along a.", "The spectrum has no gap wider than 6 cm⁻¹.", "The forces are those of its calculated antiferromagnetic order at 0 K.", "The remaining notes are on the crystal's structure and ground state.", "An atom of Fe has a shortest bond of 2.03 Å, against 2.20 in the starting structure.", "The lowest calculated mixture of competing phases rests on the fitted energy of Fe, with which that metal's compounds are usually off by 0.1 eV for each of its atoms, and seldom by over 0.3. Alloys and other metal-rich compounds of Fe are left out in r²SCAN+U, and one of them might lower the mixture.", "The magnetic order is undecided, since the lowest states are too close to rank with confidence.", "In its magnetic order, a distortion shifts atoms by up to 0.03 Å, which is averaged out in the structure that is given."]}, "run_times": {"this_property": ["r²SCAN+U single point, 195 runs (spin-polarised): from 68 s (36 atoms, 160 k-points) to 11 min (72 atoms, 80 k-points) on 16 vCPUs (AMD EPYC), summing to 21 h.", "PBEsol+U single point, 2 runs (36 atoms, 30 k-points, spin-polarised): 30 to 36 s each on 4 vCPUs (AMD EPYC).", "PBEsol+U single point, 2 runs (36 atoms, spin-polarised): 35 s (128 k-points) and 38 s (126 k-points) on 16 vCPUs (AMD EPYC).", "PBEsol+U search for the lowest filling of the orbitals (36 atoms, 10 k-points, spin-polarised, light settings): 46 s on 16 vCPUs (AMD EPYC).", "PBEsol+U relaxation (36 atoms, 60 k-points, spin-polarised, 9 steps): 42 s on 16 vCPUs (AMD EPYC).", "PBEsol+U single point with band energies, 2 runs (36 atoms, 126 k-points, spin-polarised): 34 s (bands at 27 k-points) and 67 s (bands at 135 k-points) on 16 vCPUs (AMD EPYC).", "PBEsol+U DFPT permittivity and Born charges with their ground state (36 atoms, 72 k-points, 144-point k-mesh for the field's response in a reduced basis, spin-polarised): 21 min on 32 vCPUs (AMD EPYC).", "phonopy, phonon spectrum and thermal properties from given force constants (18 atoms): 6 s on 4 vCPUs (AMD EPYC).", "phonopy, phonon density of states from given force constants (18 atoms): 3 s on 4 vCPUs (AMD EPYC).", "phonopy, phonon dispersion from given force constants (18 atoms): 2 s on 4 vCPUs (AMD EPYC).", "Together these used 346 vCPU-hours."]}}